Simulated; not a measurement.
{"formula": "K6TlBr8", "space_group": "P-31m", "property": "effective masses", "method": {"name": "r²SCAN+rVV10 without spin–orbit coupling or phonons, as the bare bands' conductivity masses, averaged over each edge's carriers at 300 K", "program": "The DFT code and BoltzTraP2 26.3.1"}, "notes": ["A carrier's mass is the harmonic mean over directions.", "The distance to the next band is the least at one k-point, among the states within 0.1 eV of the edge.", "The moments are held in their order, which a real crystal may have lost at 300 K. Another order, even of nearly the same energy, can halve or double a heavy mass.", "Values are capped at 50 mₑ. A heavier mass is only rough, and the interpolation's noise can make it far too light.", "The remaining notes are on the crystal's structure and ground state.", "r²SCAN+rVV10 can choose the wrong magnetic order, or give one to a crystal that really has none."], "caution": "Some of these results are doubtful; see the notes after them.", "structure": {"cell": {"a": 9.58, "c": 6.607}, "sites": [["K", "6k", 0.3758, 0, 0.2812], ["Tl", "1a", 0, 0, 0], ["Br", "2d", "1/3", "2/3", 0.5], ["Br", "6k", 0.2738, 0, 0.778]], "relaxed_in": "r²SCAN+rVV10", "starting_structure": "a calculated one from the Alexandria database"}, "values": {"electron_mass_mₑ": "over 50", "electron_masses_by_direction_mₑ": {"in the ab plane": "over 50", "along c": "over 50"}, "electron_density_of_states_mass_mₑ": 11, "effective_density_of_conduction_states_at_300_K_per_cm3": 9.5e+20, "distance_to_the_next_conduction_band_of_its_spin_eV": 3.66, "hole_mass_mₑ": 37, "hole_masses_by_direction_mₑ": {"in the ab plane": 32, "along c": "over 50"}, "hole_density_of_states_mass_mₑ": 14, "effective_density_of_valence_states_at_300_K_per_cm3": 1.3e+21, "distance_to_the_next_valence_band_of_its_spin_eV": 0.81}, "ground_state": {"method": "r²SCAN+rVV10", "program": "dft", "energy_above_hull_meV_per_atom": 70, "magnetic_order": "antiferromagnetic"}, "notes_on_the_results": {"notes": ["Electrons: 83 mₑ in the ab plane and 190 along c, with a harmonic mean of 100. Their density-of-states mass, with all bands and valleys, is 11.3 mₑ. At the edge's own wavevector, the next band of its spin lies 3.92 eV higher. Among the states within 0.1 eV of the edge, that vertical distance falls to about 3.66 eV.", "Holes: 31.8 mₑ in the ab plane and 53 along c, with a harmonic mean of 36.6. Their density-of-states mass, with all bands and valleys, is 13.6 mₑ. At the edge's own wavevector, the next band of its spin lies 1.01 eV lower. Among the states within 0.1 eV of the edge, that vertical distance falls to about 0.81 eV.", "The gap of these bands, 0.34 eV, is well under HSE06's, 0.79, so their edges may be other states than the real ones, or have other shapes.", "The magnetic cell is twice as large as the crystal's primitive cell. That folds the bands, so the next band can be the same one, brought from another wavevector.", "The remaining notes are on the crystal's structure and ground state.", "In r²SCAN+rVV10, a gap as narrow as this crystal's is often half the real one, or less.", "By the formula's charges, its Tl has a partly filled s shell, so in the real crystal those ions may split into two valences, and have no moments. In our tests the lowest forms of BaBiO₃, SrBiO₃ and BiO₂ had two Bi sites and no moments."], "on_the_method": {"known_error": "We have no test on magnets or on bands as narrow as its electrons' and holes', whose masses depend strongly on the functional, and whose real carriers often hop as small polarons."}}, "run_times": {"this_property": ["r²SCAN+rVV10 single point with band energies, 5 runs (30 atoms, 48 k-points, spin-polarised): from 12 s (bands at 1 k-point) to 6.2 min (bands at 320 k-points) on 16 vCPUs, summing to 14 min.", "BoltzTraP2, band interpolation and Boltzmann transport (30 atoms, 4 bands, 34 irreducible k-points): 2 s on 4 vCPUs (Intel Xeon).", "Together these used 3.8 vCPU-hours."]}}